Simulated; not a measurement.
{"material": "amorphous Si₅₄La₄₀B₆ oxynitride with 35% N", "nominal_atomic_percent": {"B": 2.39, "La": 15.96, "N": 21.04, "O": 39.07, "Si": 21.54}, "how_its_cells_were_made": "The learned potential PET-MAD-S 1.6 cooled 6 melts of about 101 atoms (starting temperature 3900 to 4500 K) at 110 to 120 K/ps, with its pressure corrected to DFT's, to 45% of their starting temperature, and then to 300 K in a few ps. VASP, in r²SCAN+rVV10 without spin, then relaxed each glass's atoms and volume at 0 K. Springs kept the hot anions from pairing. So fast a quench leaves more disorder than a real glass has, and the composition may really crystallise or unmix.", "caution": "Some of these results are doubtful; see the notes after them.", "cell": "Number 5 of 6. One cell's values scatter about the glass's.", "atoms_in_the_cell": {"B": 2, "La": 16, "N": 22, "O": 40, "Si": 23}, "structure": {"method": "A learned potential's quench, last relaxed in r²SCAN+rVV10 by our DFT code.", "cubic_cell_side_angstrom": 11.366, "positions_angstrom": {"B": [[4.48, 5.79, 8.83], [9.04, 5.97, 10.16]], "La": [[8.32, 8.69, 10.42], [1.45, 7.81, 2.58], [8.51, 5.61, 7.08], [1.24, 10.15, 6.36], [5.39, 2.19, 4.28], [2.9, 4.36, 5.5], [0.54, 3.62, 10.99], [2.51, 0.08, 1.84], [10.6, 0.48, 11.28], [8.88, 6.96, 3.36], [8.61, 2.58, 2.3], [11.31, 2.61, 7.1], [5.95, 5.51, 0.4], [6.12, 9.12, 6.99], [3.38, 9.06, 9.81], [8.4, 2.71, 9.76]], "N": [[4.27, 4.69, 9.52], [9.37, 1.2, 7.26], [7.06, 3.38, 0.36], [1.14, 10.99, 9.13], [9.47, 0.01, 2.13], [1.4, 1.22, 0.12], [7.95, 8.01, 7.93], [8.36, 10.22, 6.44], [9.62, 7.77, 5.63], [10.01, 6.97, 10.37], [4.87, 5.14, 3.98], [0.25, 1.4, 2.9], [6.13, 0.68, 10.99], [4.14, 7.77, 2.74], [10.39, 9.7, 7.85], [2.77, 2.25, 3.86], [4.65, 7.0, 8.26], [3.63, 0.0, 10.16], [5.18, 2.02, 8.84], [11.11, 5.91, 6.83], [11.2, 6.34, 3.92], [5.96, 1.33, 2.04]], "O": [[2.33, 6.44, 7.09], [7.73, 6.29, 10.6], [3.25, 9.0, 7.3], [7.01, 5.84, 2.44], [9.09, 3.42, 6.02], [0.95, 8.27, 9.46], [8.6, 11.14, 9.37], [4.36, 7.38, 5.54], [1.67, 1.22, 6.19], [0.52, 10.13, 2.35], [6.99, 3.93, 8.09], [9.1, 8.58, 1.7], [0.99, 6.76, 0.44], [5.08, 8.05, 0.08], [2.52, 6.2, 4.1], [9.74, 4.52, 2.87], [0.95, 4.01, 2.35], [2.55, 2.39, 9.49], [5.64, 10.43, 8.77], [10.43, 10.8, 4.6], [7.34, 6.03, 5.01], [0.95, 8.18, 5.4], [8.02, 9.87, 3.78], [2.79, 9.11, 0.87], [10.89, 2.44, 9.38], [9.26, 4.83, 9.43], [9.88, 2.69, 0.39], [4.79, 3.51, 6.5], [7.11, 3.63, 3.88], [1.66, 4.11, 7.54], [10.51, 9.64, 10.6], [0.94, 5.74, 9.4], [7.29, 10.19, 1.15], [4.84, 10.26, 1.64], [2.25, 10.89, 4.3], [6.78, 1.89, 6.52], [4.41, 2.82, 0.02], [4.26, 0.65, 5.51], [8.31, 1.05, 4.73], [0.45, 3.63, 4.61]], "Si": [[8.54, 10.0, 2.18], [6.04, 11.25, 1.15], [5.88, 2.9, 7.51], [5.89, 2.2, 0.51], [1.07, 5.59, 7.76], [1.17, 2.66, 3.38], [11.21, 4.74, 3.45], [2.75, 0.91, 4.99], [8.39, 1.98, 6.15], [8.8, 10.82, 4.89], [9.17, 8.69, 6.96], [4.08, 6.65, 3.97], [9.15, 11.04, 7.86], [11.16, 7.02, 5.52], [4.06, 3.02, 9.75], [6.54, 5.16, 3.88], [5.17, 0.41, 9.59], [2.14, 0.78, 10.01], [3.58, 7.45, 6.98], [4.32, 8.68, 1.38], [0.3, 6.97, 10.36], [0.06, 9.69, 9.28], [10.93, 11.27, 3.04]]}}, "density": {"method": "The volume that VASP's r²SCAN+rVV10 gave after the learned potential's quench.", "known_error": "It was 4% from the measured density (root mean square) in 45 oxide glasses and dense films.", "g_per_cm3": 4.34}, "thermal_conductivity": {"method": "Calculated by the harmonic theory of Allen and Feldman, in r²SCAN+rVV10 without spin, by our plane-wave PAW DFT code. That relaxed the cell's atoms again at its volume, to 0.003 eV/Å, and found its force constants by perturbation theory, at 500 eV and Γ. They were interpolated to 4×4×4 wavevectors, with the long-ranged forces of the Born charges. A mode's diffusivity sums its couplings to the others by the heat flux, and we gave that sum's delta function a Gaussian's standard deviation of 1.3 meV, which is four spacings of the lower half of the modes. The modes have Bose–Einstein statistics, and the structure is frozen at every temperature. Anharmonicity, the long free paths of sound waves, any electrons' heat and a film's interfaces are left out.", "known_error": "It usually reads low, and it failed its check on films. For about 55 bulk oxide glasses at room temperature, it gave a median 0.8 of the measured value, and 0.65 to 1.1 for eight in ten. About a quarter of those were measured as diffusivities, which we multiplied by our own heat capacities. For 19 oxide and nitride films the median was 0.8 too, but that range was 0.5 to 1.6, and it predicted the changes between one laboratory's films no better than assuming none. In–Zn and In–Ga–Zn oxides read 0.45 to 0.75, and no oxide of Hf or Zr could be checked. Other temperatures are nearly unchecked, and the cold values can be much lower still, as Si₃N₄'s was at 100 K.", "at_300_k_w_per_m_k": 0.605, "along_x_y_and_z_at_300_k_w_per_m_k": [0.605, 0.622, 0.587], "by_temperature_w_per_m_k": {"100 K": 0.32, "150 K": 0.428, "200 K": 0.505, "250 K": 0.562, "300 K": 0.605, "400 K": 0.661, "500 K": 0.695, "600 K": 0.717}}, "dielectric_response": {"method": "Perturbation theory in r²SCAN+rVV10 by our DFT code, on a shifted 2×2×2 mesh, with the ions' part from the harmonic modes at Γ. One soft mode can dominate that part in a cell.", "known_error": "These weren't themselves checked against measurements. In 356 oxide cells both constants were a median 2% above those of a method in VASP, whose static constant erred by about 25% against measured oxides. That one was 1.6 to 1.8 times too high for five of nine films with much La or Zr, and only 0.4 to 0.6 of the four highest measured constants, those of Nb₂O₅, SrTa₂O₆, LaLuO₃ and a bismuth borate.", "electronic_dielectric_constant": 3.66, "static_dielectric_constant": 13.0, "mean_born_charges_e": {"B": 1.91, "La": 3.99, "N": -2.47, "O": -2.14, "Si": 3.14}}, "notes_on_the_results": {"caution": ["In this cell, as last relaxed in r²SCAN+rVV10 by our DFT code, boron has only two neighbours within 2 Å at 1 of 2 sites. The learned potential's fast quench often leaves such atoms, which a real glass needn't have. In r²SCAN+rVV10, cells with them typically have a harmonic mode at 1,800 to 2,100 cm⁻¹, which cells without them lack."]}, "run_times": ["r²SCAN+rVV10 relaxation, perturbation theory with a field and Allen–Feldman sums in our DFT code (103 atoms): 520 s on 16 vCPUs (AMD EPYC)."]}